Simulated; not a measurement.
{"formula": "Ga2GeTe", "space_group": "I-42d", "property": "point defect", "of": {"defect": "interstitial H"}, "method": {"name": "DD-RSH-CAM supercell at one k-point, with the atoms held where r²SCAN+rVV10 left them after a search in PBEsol, and corrected for its size", "program": "VASP 6.6.1, with our DFT code for the band gap and the permittivities, and pydefect 0.10.1 for the correction", "known_error": "Hydrogen's levels were 0.13 eV from measured ones on average in eight semiconductors."}, "notes": ["Charges from +1 to −1 were calculated, in a supercell of 48 atoms whose images lie 11.1 Å apart. There, at one mean-value k-point, away from Γ, VASP relaxed twelve defect structures with PBEsol, and then, with r²SCAN+rVV10, the best at each charge that the defect held. A relaxation stops, often at its first step in the second functional, once it is predicted to gain under 4 meV more in the first or 8 meV in the second, and that gain is counted. One that runs out of steps may have up to 50 meV left. The size correction (after Kumagai and Oba) uses a static permittivity of 15.7 to 16.3 by axis.", "Only its likeliest places were calculated, so a lower one may have been missed. Only the nearest neighbours are listed, so longer bonds may be left out.", "The remaining notes are on the crystal's structure and ground state.", "Without spin–orbit coupling, a narrow gap in r²SCAN+rVV10 of a compound of Sb, Te, Hg or Tl can be too wide as well as too narrow.", "With spin–orbit coupling a gap in r²SCAN+rVV10 is usually too narrow, so it needn't be nearer the real one than the gap without."], "values": {"host_band_gap_eV": 1.26, "stable_charges": [1, -1], "transition_levels": [{"charges": "+1/-1", "above_valence_band_eV": 0.62, "below_conduction_band_eV": 0.64}]}, "structure": {"cell": {"a": 5.934, "c": 11.879}, "sites": [["Ga", "8d", 0.2056, 0.25, 0.125], ["Ge", "4a", 0, 0, 0], ["Te", "4b", 0, 0, 0.5]], "relaxed_in": "r²SCAN+rVV10", "starting_structure": "a calculated one from the Alexandria database"}, "ground_state": {"method": "r²SCAN+rVV10", "program": "our DFT code", "energy_above_hull_meV_per_atom": 0, "magnetic_order": "none"}, "notes_on_the_results": {"notes": ["VASP then ran DD-RSH-CAM on three of the defect's structures and on the perfect cell, with the atoms held. Those are the states that were stable in r²SCAN or might become so, and the hybrid hasn't tested any other charge. The valence-band top is the perfect cell's highest level, moved by r²SCAN's step from its k-point to the true top, and the gap of 1.3 eV is DD-RSH-CAM's by our DFT code. These values leave out spin–orbit coupling, which narrows the ground state's gap by 0.17 eV. DD-RSH-CAM's share of exact exchange falls from 100% at short range to 7% at long range, which is the inverse of the crystal's electronic permittivity, and is half way between at 0.4 Å.", "As the Fermi level rises through the gap, the defect's charge goes from +1 to −1. (+1/−1) lies 0.62 eV above the valence-band top and 0.64 eV below the conduction-band bottom. It takes more than one electron at once (negative U), and there the charge 0 lies 0.58 eV higher.", "Counting from the valence-band top, the study from r²SCAN+rVV10's energies, in HSE06's gap of 1.1 eV, has (+1/−1) at 0.50 eV. That puts (+1/−1) 0.63 eV below HSE06's conduction-band bottom.", "At a charge of +1, it has 1 Ge at 1.62 Å and 1 Ga at 1.70 Å. At a charge of −1, it has 2 Ga at 1.75 to 1.80 Å."]}, "run_times": {"this_property": ["Our DFT code, r²SCAN DFPT permittivity and Born charges with their ground state (8 atoms, 200 k-points, further k-points of its own for the field's response): 8.3 min on 4 vCPUs (Intel Xeon Platinum 8259CL).", "Our DFT code, RPA@r²SCAN dielectric matrix at one q-point with its ground state (8 atoms, 4 k-points, 873 empty bands, 150 eV screening cutoff): 18 s on 16 vCPUs (AMD EPYC).", "Our DFT code, DD-RSH-CAM single point (8 atoms, 75 k-points): 37 s on 16 vCPUs (AMD EPYC).", "Our DFT code, DD-RSH-CAM's screened stand-in single point with band energies (8 atoms, 75 k-points, bands at 3 k-points): 78 s on 16 vCPUs (AMD EPYC).", "Our DFT code, r²SCAN single point, 2 runs (8 atoms): 12 s (75 k-points) and 16 s (200 k-points) on 4 vCPUs (Intel Xeon).", "Our DFT code, r²SCAN single point with band energies, 3 runs (8 atoms): from 6 s (5×5×5 k-mesh, bands at 4 k-points) to 23 s (147 k-points, bands at 3 k-points) on 4 vCPUs, summing to 51 s.", "Our DFT code, HSE06 single point with band energies (8 atoms, 75 k-points, bands at 3 k-points): 58 s on 16 vCPUs (AMD EPYC).", "Our DFT code, r²SCAN DFPT Γ-point phonons, permittivity and Born charges with their ground state (8 atoms, 200 k-points, further k-points of its own for the field's response): 3.3 min on 4 vCPUs (AMD EPYC 9R45).", "pydefect, finite-size charge corrections, 14 runs: 2 s each on 4 vCPUs, summing to 28 s.", "Its runs, timed or not, include those on the perfect crystal, and the semilocal search for the defect's structures."]}}